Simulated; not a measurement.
{"formula": "KGdGeS4", "space_group": "P2_1", "property": "infrared spectrum", "method": {"name": "r²SCAN+rVV10, from the harmonic vibrations at Γ and the Born charges, with those charges from Berry phases, and with the electronic permittivity in HSE06", "program": "dft", "known_error": "In our tests of r²SCAN on 200 measured infrared and Raman lines of 41 crystals, half of the frequencies were within 1.6% and nine in ten within 7%, soft ones worst, but no intensity was compared with a measurement; none of those tests was on a magnet."}, "notes": ["In our tests HSE06's electronic permittivity was 5% below the measured one in MnO, and 7 to 25% below PBEsol+U's in four oxides.", "By symmetry, the optical modes are 20A + 19B, seen in both Raman and infrared spectra.", "Only a few kinds of bond are examined in naming a mode's motion, so it may also stretch others.", "The lines are at their harmonic, transverse frequencies. Stability away from Γ wasn't calculated. Intensities are areas, averaged over directions and for a mole of the formula as it's written. A relative one has the largest as 100. Brackets give the direction of the field that is absorbed. Only the main shares of the kinetic energy are given.", "The remaining notes are on the crystal's structure and ground state.", "The gap in r²SCAN+rVV10 is typically 20 to 30% too narrow, by our tests.", "r²SCAN+rVV10 can choose the wrong magnetic order, or give one to a crystal that really has none."], "caution": "Some of these results are doubtful; see the notes after them.", "structure": {"cell": {"a": 6.497, "b": 6.655, "c": 8.528, "beta": 107.82}, "sites": [["K", "2a", 0.2378, 0, 0.437], ["Gd", "2a", 0.2701, 0.0151, 0.9472], ["Ge", "2a", 0.2788, 0.4811, 0.1794], ["S", "2a", 0.0785, 0.4787, 0.3428], ["S", "2a", 0.0707, 0.4206, 0.9252], ["S", "2a", 0.4726, 0.7418, 0.7749], ["S", "2a", 0.4847, 0.7519, 0.2085]], "relaxed_in": "r²SCAN+rVV10", "starting_structure": "a calculated one from the Materials Project"}, "values": {"infrared_active_lines": 39, "strongest_line_cm-1": 234, "its_intensity_km_per_mol": 272, "total_intensity_km_per_mol": 1863, "highest_polar_longitudinal_frequency_cm-1": 447, "lines": [{"frequency_cm-1": 72, "symmetry": "A (∥ b)", "relative_intensity": 3, "raman_active": true, "kinetic_energy": "K 79%"}, {"frequency_cm-1": 74, "symmetry": "A (∥ b)", "relative_intensity": 1, "raman_active": true, "kinetic_energy": "Gd 49%, K 28%, S 16%"}, {"frequency_cm-1": 76, "symmetry": "B (⊥ b)", "relative_intensity": 0, "raman_active": true, "kinetic_energy": "K 72%"}, {"frequency_cm-1": 79, "symmetry": "B (⊥ b)", "relative_intensity": 3, "raman_active": true, "kinetic_energy": "K 31%, Ge 24%, Gd 24%"}, {"frequency_cm-1": 80, "symmetry": "B (⊥ b)", "relative_intensity": 0, "raman_active": true, "kinetic_energy": "Gd 46%, K 44%"}, {"frequency_cm-1": 82, "symmetry": "A (∥ b)", "relative_intensity": 0, "raman_active": true, "kinetic_energy": "Gd 49%, K 18%, Ge 17%"}, {"frequency_cm-1": 85, "symmetry": "A (∥ b)", "relative_intensity": 0, "raman_active": true, "kinetic_energy": "Gd 43%, K 29%, S 20%"}, {"frequency_cm-1": 94, "symmetry": "A (∥ b)", "relative_intensity": 34, "raman_active": true, "kinetic_energy": "S 46%, Gd 28%, Ge 17%"}, {"frequency_cm-1": 105, "symmetry": "A (∥ b)", "relative_intensity": 0, "raman_active": true, "kinetic_energy": "K 46%, Ge 25%, S 20%"}, {"frequency_cm-1": 106, "symmetry": "B (⊥ b)", "relative_intensity": 0, "raman_active": true, "kinetic_energy": "K 38%, S 32%, Gd 23%"}, {"frequency_cm-1": 120, "symmetry": "A (∥ b)", "relative_intensity": 0, "raman_active": true, "kinetic_energy": "S 82%", "motion": "turns GeS₄ groups"}, {"frequency_cm-1": 121, "symmetry": "B (⊥ b)", "relative_intensity": 4, "raman_active": true, "kinetic_energy": "S 37%, Ge 29%, Gd 29%"}, {"frequency_cm-1": 126, "symmetry": "B (⊥ b)", "relative_intensity": 1, "raman_active": true, "kinetic_energy": "S 51%, Ge 21%, Gd 19%"}, {"frequency_cm-1": 132, "symmetry": "A (∥ b)", "relative_intensity": 0, "raman_active": true, "kinetic_energy": "K 51%, Ge 24%, S 22%"}, {"frequency_cm-1": 137, "symmetry": "B (⊥ b)", "relative_intensity": 40, "raman_active": true, "kinetic_energy": "K 76%"}, {"frequency_cm-1": 140, "symmetry": "B (⊥ b)", "relative_intensity": 66, "raman_active": true, "kinetic_energy": "Gd 47%, S 27%, Ge 25%"}, {"frequency_cm-1": 142, "symmetry": "A (∥ b)", "relative_intensity": 0, "raman_active": true, "kinetic_energy": "S 49%, Gd 25%"}, {"frequency_cm-1": 150, "symmetry": "A (∥ b)", "relative_intensity": 0, "raman_active": true, "kinetic_energy": "S 58%, Ge 26%"}, {"frequency_cm-1": 155, "symmetry": "B (⊥ b)", "relative_intensity": 10, "raman_active": true, "kinetic_energy": "S 97%", "motion": "turns GeS₄ groups"}, {"frequency_cm-1": 171, "symmetry": "A (∥ b)", "relative_intensity": 4, "raman_active": true, "kinetic_energy": "S 83%", "motion": "stretches Gd–S"}, {"frequency_cm-1": 186, "symmetry": "B (⊥ b)", "relative_intensity": 5, "raman_active": true, "kinetic_energy": "S 96%", "motion": "turns GeS₄ groups"}, {"frequency_cm-1": 193, "symmetry": "A (∥ b)", "relative_intensity": 34, "raman_active": true, "kinetic_energy": "S 87%", "motion": "stretches Gd–S"}, {"frequency_cm-1": 197, "symmetry": "A (∥ b)", "relative_intensity": 35, "raman_active": true, "kinetic_energy": "S 90%", "motion": "bends GeS₄ groups"}, {"frequency_cm-1": 208, "symmetry": "B (⊥ b)", "relative_intensity": 11, "raman_active": true, "kinetic_energy": "S 90%", "motion": "bends GeS₄ groups"}, {"frequency_cm-1": 216, "symmetry": "B (⊥ b)", "relative_intensity": 4, "raman_active": true, "kinetic_energy": "S 92%", "motion": "bends GeS₄ groups"}, {"frequency_cm-1": 231, "symmetry": "A (∥ b)", "relative_intensity": 26, "raman_active": true, "kinetic_energy": "S 94%", "motion": "bends GeS₄ groups"}, {"frequency_cm-1": 234, "symmetry": "B (⊥ b)", "relative_intensity": 100, "raman_active": true, "kinetic_energy": "S 81%", "motion": "bends GeS₄ groups"}, {"frequency_cm-1": 245, "symmetry": "B (⊥ b)", "relative_intensity": 43, "raman_active": true, "kinetic_energy": "S 85%", "motion": "bends GeS₄ groups"}, {"frequency_cm-1": 247, "symmetry": "A (∥ b)", "relative_intensity": 3, "raman_active": true, "kinetic_energy": "S 88%", "motion": "bends GeS₄ groups"}, {"frequency_cm-1": 263, "symmetry": "A (∥ b)", "relative_intensity": 1, "raman_active": true, "kinetic_energy": "S 90%", "motion": "bends GeS₄ groups"}, {"frequency_cm-1": 276, "symmetry": "B (⊥ b)", "relative_intensity": 12, "raman_active": true, "kinetic_energy": "S 92%", "motion": "bends GeS₄ groups"}, {"frequency_cm-1": 379, "symmetry": "A (∥ b)", "relative_intensity": 43, "raman_active": true, "kinetic_energy": "S 83%, Ge 17%", "motion": "stretches Ge–S"}, {"frequency_cm-1": 381, "symmetry": "B (⊥ b)", "relative_intensity": 9, "raman_active": true, "kinetic_energy": "S 73%, Ge 27%", "motion": "stretches Ge–S antisymmetrically"}, {"frequency_cm-1": 383, "symmetry": "A (∥ b)", "relative_intensity": 41, "raman_active": true, "kinetic_energy": "S 85%, Ge 15%", "motion": "stretches Ge–S"}, {"frequency_cm-1": 386, "symmetry": "B (⊥ b)", "relative_intensity": 0, "raman_active": true, "kinetic_energy": "S 95%", "motion": "stretches Ge–S"}, {"frequency_cm-1": 405, "symmetry": "A (∥ b)", "relative_intensity": 10, "raman_active": true, "kinetic_energy": "S 68%, Ge 31%", "motion": "stretches Ge–S antisymmetrically"}, {"frequency_cm-1": 410, "symmetry": "B (⊥ b)", "relative_intensity": 43, "raman_active": true, "kinetic_energy": "S 67%, Ge 32%", "motion": "stretches Ge–S antisymmetrically"}, {"frequency_cm-1": 423, "symmetry": "B (⊥ b)", "relative_intensity": 97, "raman_active": true, "kinetic_energy": "S 66%, Ge 34%", "motion": "stretches Ge–S antisymmetrically"}, {"frequency_cm-1": 424, "symmetry": "A (∥ b)", "relative_intensity": 0, "raman_active": true, "kinetic_energy": "S 65%, Ge 34%", "motion": "stretches Ge–S antisymmetrically"}]}, "ground_state": {"method": "r²SCAN+rVV10", "program": "dft", "energy_above_hull_meV_per_atom": 0, "magnetic_order": "antiferromagnetic", "kind_of_order_is_decided_in_this_method": false}, "notes_on_the_results": {"notes": ["The second strongest line, at 423 cm⁻¹, is 97% as strong as the strongest, so a small error could make them change places.", "The Born charges, as means over directions and each element's atoms, are 1.34 for K, 3.40 for Gd, 2.35 for Ge and −1.77 for S. A line's dipole needn't follow from the mean Born charges, since their principal values run from 1.14 to 1.73 for K, from 2.16 to 4.43 for Gd, from 1.50 to 3.01 for Ge and from −2.51 to −1.07 for S.", "The remaining notes are on the crystal's structure and ground state.", "The magnetic order is undecided, since the lowest states are too close to rank with confidence.", "The gap depends on the order: in r²SCAN+rVV10 and on the same k-points, another state, with a net moment of 7.0 μB per formula unit, has a gap that is 0.08 eV narrower."]}, "run_times": {"this_property": ["r²SCAN+rVV10 finite-difference Γ-point phonons with their ground state (14 atoms, 48 k-points, spin-polarised): 12 min on 16 vCPUs (AMD EPYC).", "r²SCAN+rVV10 single point with Berry-phase polarisation, 43 runs (14 atoms, 100 k-points, spin-polarised): 21 to 36 s each on 16 vCPUs (AMD EPYC), summing to 21 min.", "HSE06 single point (14 atoms, 18 k-points, spin-polarised): 39 s on 16 vCPUs (AMD EPYC).", "HSE06 DFPT permittivity and Born charges with their ground state (14 atoms, 18 k-points, further k-points of its own for the field's response, spin-polarised): 25 min on 32 vCPUs (AMD EPYC).", "Together these used 22 vCPU-hours."]}}